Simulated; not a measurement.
{"formula": "K2Cd2IrO6", "space_group": "C2/m", "property": "effective masses", "method": {"name": "r²SCAN without spin–orbit coupling or phonons, as the bare bands' conductivity masses, averaged over each edge's carriers at 300 K", "program": "The DFT code and BoltzTraP2 26.3.1", "known_error": "We have no test on magnets, whose masses depend strongly on the functional."}, "notes": ["A carrier's mass is the harmonic mean over directions.", "The distance to the next band is the least at one k-point, among the states within 0.1 eV of the edge.", "Spin–orbit coupling on its heavy atoms can change the masses markedly.", "The moments are held in their order, which a real crystal may have lost at 300 K. Another order, even of nearly the same energy, can halve or double a heavy mass.", "Values are capped at 50 mₑ. A heavier mass is only rough, and the interpolation's noise can make it far too light.", "The remaining notes are on the crystal's structure and ground state.", "The magnetic orders were compared without spin–orbit coupling, which is strong on Ir, and can change which is lowest.", "r²SCAN can choose the wrong magnetic order, or give one to a crystal that really has none."], "caution": "Some of these results are doubtful; see the notes after them.", "structure": {"cell": {"a": 5.811, "b": 9.668, "c": 6.418, "beta": 108.76}, "sites": [["K", "4g", 0, 0.177, 0], ["Cd", "4h", 0, 0.3382, 0.5], ["Ir", "2c", 0, 0, 0.5], ["O", "4i", 0.2168, 0, 0.3212], ["O", "8j", 0.2012, 0.1442, 0.678]], "relaxed_in": "r²SCAN", "starting_structure": "a calculated one from the Alexandria database"}, "values": {"electron_mass_mₑ": 1.5, "electron_masses_by_direction_mₑ": {"along a": 0.66, "along b": 1.9, "normal to the ab plane": "over 50"}, "electron_density_of_states_mass_mₑ": 3.6, "effective_density_of_conduction_states_at_300_K_per_cm3": 1.7e+20, "distance_to_the_next_conduction_band_of_its_spin_eV": 0.26, "hole_mass_mₑ": 2.9, "hole_masses_by_direction_mₑ": {"along a": 1.3, "along b": 3.7, "normal to the ab plane": "over 50"}, "hole_density_of_states_mass_mₑ": 6.5, "effective_density_of_valence_states_at_300_K_per_cm3": 4.1e+20, "distance_to_the_next_valence_band_of_its_spin_eV": 0.17}, "ground_state": {"method": "r²SCAN", "program": "dft", "energy_above_hull_meV_per_atom": 35, "magnetic_order": "antiferromagnetic"}, "notes_on_the_results": {"notes": ["Electrons: 0.66 mₑ along a, 1.94 along b and 9100 normal to the ab plane, with a harmonic mean of 1.48. Their density-of-states mass, with all bands and valleys, is 3.61 mₑ. At the edge's own wavevector, the next band of its spin lies 0.38 eV higher. Among the states within 0.1 eV of the edge, that vertical distance falls to about 0.26 eV.", "Holes: 1.33 mₑ along a, 3.71 along b and 190 normal to the ab plane, with a harmonic mean of 2.93. Their density-of-states mass, with all bands and valleys, is 6.47 mₑ. At the edge's own wavevector, the next band of its spin lies 0.54 eV lower. Among the states within 0.1 eV of the edge, that vertical distance falls to about 0.17 eV.", "The gap of these bands, 0.57 eV, is well under HSE06's, 1.60, but HSE06 can overstate the gaps of such compounds, so either may be the nearer.", "The real crystal may be a metal, without these band edges.", "The magnetic cell is twice as large as the crystal's primitive cell. That folds the bands, so the next band can be the same one, brought from another wavevector.", "The remaining notes are on the crystal's structure and ground state.", "Without a U, the gap in r²SCAN of a compound with moments on an open d shell can be several times too narrow."]}, "run_times": {"this_property": ["r²SCAN single point with band energies, 5 runs (22 atoms, 120 k-points, spin-polarised): from 38 s (bands at 55 k-points) to 2.1 min (bands at 320 k-points) on 16 vCPUs (Intel Xeon), summing to 7.5 min.", "BoltzTraP2, band interpolation and Boltzmann transport (22 atoms, 14 bands, 573 irreducible k-points): 7 s on 4 vCPUs (AMD EPYC).", "Together these used 2.0 vCPU-hours."]}}